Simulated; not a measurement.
{"material": "amorphous Zr₀.₇Si₀.₃O₁.₄₅N₀.₃₆ on GaN", "family": "amorphous insulators on GaN and silicon carbide", "design": {"channel": "GaN", "host": "Zr", "guest": "Si", "share": 0.3, "nitrogen": 0.2}, "what": "one periodic stack of amorphous Zr₀.₇Si₀.₃O₁.₄₅N₀.₃₆ and GaN(0001), with two interfaces", "formula": "Ga120Zr28H18N136O65Si12", "method": "Quenched from the melt with the learned potential PET-MAD, and partly relaxed in r²SCAN with the channel's inner planes held. The barriers use this stack's line-up, HSE06 edges for the channel, and dielectric-dependent PBE0 edges for the vibrating glass. The channel is two mirrored halves, whose backs are capped with hydrogen and face each other across a gap.", "check_against_measurements": {"summary": "Barriers for holes were compared with 18 photoemission values from three groups, mostly of simple oxides on GaN. A change of insulator within one group's values was 0.63 eV off, against 1.03 eV for predicting no change, but among the metal oxides alone it was hardly better than predicting no change. Barriers for electrons failed the same check (1.6 eV off, no better than no change), and oxynitrides, the interface's own dipole and the other properties are unchecked.", "properties": {"barrier for holes": {"bar": "missed, with an error in a change of 0.63 eV, where 0.5 was allowed and predicting no change gives 1.03", "least_change_taken_as_resolved": "0.65 eV"}}, "failed": {"barrier for electrons": "an error in a change of 1.63 eV, against a bar of 0.50 and 1.60 for predicting no change"}}, "known_limit": "Against 12 measured cases on GaN and SiC, ten of this method's conduction edges were within about 0.8 eV, as often high as low. MgO's was about 3 eV too low, and that of an oxide of Al and Ti 1.5 eV too high. So a change in the barrier for electrons between insulators was no better than predicting none.", "caveats": ["By our own rule, a cell is partly crystallised if its cations' strongest Bragg peak is over half a perfect crystal's. Glassy ones have 0.15 to 0.4 of it, and some lie between.", "The hybrid's gaps of these glasses can miss those of real films by about 2 eV either way. Silica's is 9.9 eV against a measured 8.9 (Afanas'ev and Stesmans, 2000), and MgO's barriers on GaN are 2.3 eV for holes and 0.1 for electrons, against a measured 1.2 and 2.8 (Supardan and colleagues, 2019)."], "against_photoemission": "This very pair wasn't compared. In the check's ZrO₂ on GaN, the insulator's conduction edge over the channel's valence edge is 0.32 eV below one group's measured value, and the barrier for holes is 0.75 eV above one group's measured value. Nitrogen moves the valence edge, and this design may miss by another amount.", "quench_ps": 13.8, "partly_crystallised": false, "strongest_bragg_peak_of_the_cations": 0.243, "barriers_ev": {"electrons": 0.872, "holes": 0.699}, "r2scan_gap_at_one_k_point_ev": 2.058, "largest_force_left_ev_angstrom": 0.35, "structure_from_learned_potential": {"lattice_angstrom": [[9.567, 5.524, 0.0], [-9.567, 5.524, 0.0], [0.0, 0.0, 45.157]], "sites_fractional": [["Ga", 0.9987, 0.5071, 0.6215], ["Ga", 0.1632, 0.8364, 0.6191], ["Ga", 0.9886, 0.0023, 0.6216], ["Ga", 0.1528, 0.3272, 0.6252], ["Ga", 0.3292, 0.6656, 0.6205], ["Ga", 0.3257, 0.1691, 0.6216], ["Ga", 0.4953, 0.5013, 0.6206], ["Ga", 0.6578, 0.8312, 0.6187], ["Ga", 0.4941, 0.0016, 0.6203], ["Ga", 0.6584, 0.3358, 0.619], ["Ga", 0.8289, 0.6673, 0.6205], ["Ga", 0.8228, 0.1696, 0.6194], ["N", 0.165, 0.6697, 0.6069], ["N", 0.3289, 0.0045, 0.6064], ["N", 0.158, 0.1647, 0.6076], ["N", 0.3222, 0.493, 0.6078], ["N", 0.493, 0.8349, 0.606], ["N", 0.4902, 0.3332, 0.6066], ["N", 0.6621, 0.6634, 0.6051], ["N", 0.8243, 0.003, 0.6061], ["N", 0.6578, 0.1691, 0.6055], ["N", 0.8304, 0.5021, 0.6067], ["N", 0.996, 0.8372, 0.6072], ["N", 0.9942, 0.3368, 0.6082], ["Ga", 0.1667, 0.6668, 0.5636], ["Ga", 0.3334, 0.0013, 0.5636], ["Ga", 0.1657, 0.1666, 0.5644], ["Ga", 0.3313, 0.4981, 0.5645], ["Ga", 0.4991, 0.8336, 0.5633], ["Ga", 0.4983, 0.3332, 0.5636], ["Ga", 0.6661, 0.6655, 0.5629], ["Ga", 0.8326, 0.0004, 0.5633], ["Ga", 0.6656, 0.1667, 0.563], ["Ga", 0.8335, 0.5006, 0.5637], ["Ga", 0.9994, 0.8343, 0.5638], ["Ga", 0.0005, 0.3342, 0.5645], ["N", 0.0, 0.5, 0.5496], ["N", 0.1667, 0.8333, 0.5496], ["N", 0.0, 0.0, 0.5496], ["N", 0.1667, 0.3333, 0.5496], ["N", 0.3333, 0.6667, 0.5496], ["N", 0.3333, 0.1667, 0.5496], ["N", 0.5, 0.5, 0.5496], ["N", 0.6667, 0.8333, 0.5496], ["N", 0.5, 0.0, 0.5496], ["N", 0.6667, 0.3333, 0.5496], ["N", 0.8333, 0.6667, 0.5496], ["N", 0.8333, 0.1667, 0.5496], ["Ga", 0.0, 0.5, 0.5063], ["Ga", 0.1667, 0.8333, 0.5063], ["Ga", 0.0, 0.0, 0.5063], ["Ga", 0.1667, 0.3333, 0.5063], ["Ga", 0.3333, 0.6667, 0.5063], ["Ga", 0.3333, 0.1667, 0.5063], ["Ga", 0.5, 0.5, 0.5063], ["Ga", 0.6667, 0.8333, 0.5063], ["Ga", 0.5, 0.0, 0.5063], ["Ga", 0.6667, 0.3333, 0.5063], ["Ga", 0.8333, 0.6667, 0.5063], ["Ga", 0.8333, 0.1667, 0.5063], ["N", 0.1667, 0.6667, 0.4921], ["N", 0.3333, 1.0, 0.4921], ["N", 0.1667, 0.1667, 0.4921], ["N", 0.3333, 0.5, 0.4921], ["N", 0.5, 0.8333, 0.4921], ["N", 0.5, 0.3333, 0.4921], ["N", 0.6667, 0.6667, 0.4921], ["N", 0.8333, 1.0, 0.4921], ["N", 0.6667, 0.1667, 0.4921], ["N", 0.8333, 0.5, 0.4921], ["N", 0.0, 0.8333, 0.4921], ["N", 1.0, 0.3333, 0.4921], ["Ga", 0.1667, 0.6667, 0.4488], ["Ga", 0.3333, 1.0, 0.4488], ["Ga", 0.1667, 0.1667, 0.4488], ["Ga", 0.3333, 0.5, 0.4488], ["Ga", 0.5, 0.8333, 0.4488], ["Ga", 0.5, 0.3333, 0.4488], ["Ga", 0.6667, 0.6667, 0.4488], ["Ga", 0.8333, 1.0, 0.4488], ["Ga", 0.6667, 0.1667, 0.4488], ["Ga", 0.8333, 0.5, 0.4488], ["Ga", 0.0, 0.8333, 0.4488], ["Ga", 1.0, 0.3333, 0.4488], ["N", 0.0, 0.5, 0.4346], ["N", 0.1667, 0.8333, 0.4346], ["N", 0.0, 0.0, 0.4346], ["N", 0.1667, 0.3333, 0.4346], ["N", 0.3333, 0.6667, 0.4346], ["N", 0.3333, 0.1667, 0.4346], ["N", 0.5, 0.5, 0.4346], ["N", 0.6667, 0.8333, 0.4346], ["N", 0.5, 0.0, 0.4346], ["N", 0.6667, 0.3333, 0.4346], ["N", 0.8333, 0.6667, 0.4346], ["N", 0.8333, 0.1667, 0.4346], ["Ga", 0.0, 0.5, 0.3913], ["Ga", 0.1667, 0.8333, 0.3913], ["Ga", 0.0, 0.0, 0.3913], ["Ga", 0.1667, 0.3333, 0.3913], ["Ga", 0.3333, 0.6667, 0.3913], ["Ga", 0.3333, 0.1667, 0.3913], ["Ga", 0.5, 0.5, 0.3913], ["Ga", 0.6667, 0.8333, 0.3913], ["Ga", 0.5, 0.0, 0.3913], ["Ga", 0.6667, 0.3333, 0.3913], ["Ga", 0.8333, 0.6667, 0.3913], ["Ga", 0.8333, 0.1667, 0.3913], ["N", 0.1667, 0.6667, 0.3771], ["N", 0.3333, 1.0, 0.3771], ["N", 0.1667, 0.1667, 0.3771], ["N", 0.3333, 0.5, 0.3771], ["N", 0.5, 0.8333, 0.3771], ["N", 0.5, 0.3333, 0.3771], ["N", 0.6667, 0.6667, 0.3771], ["N", 0.8333, 1.0, 0.3771], ["N", 0.6667, 0.1667, 0.3771], ["N", 0.8333, 0.5, 0.3771], ["N", 0.0, 0.8333, 0.3771], ["N", 1.0, 0.3333, 0.3771], ["H", 0.3333, 1.0, 0.3545], ["H", 0.1667, 0.1667, 0.3545], ["H", 0.3333, 0.5, 0.3545], ["H", 0.5, 0.8333, 0.3545], ["H", 0.6667, 0.6667, 0.3545], ["H", 0.6667, 0.1667, 0.3545], ["H", 0.8333, 0.5, 0.3545], ["H", 0.0, 0.8333, 0.3545], ["H", 1.0, 0.3333, 0.3545], ["Ga", 0.0073, 0.4998, 0.9998], ["Ga", 0.1744, 0.8321, 0.001], ["Ga", 0.0059, 0.0027, 0.9998], ["Ga", 0.1742, 0.3331, 0.9993], ["Ga", 0.3426, 0.6693, 0.0009], ["Ga", 0.3488, 0.1696, 0.9964], ["Ga", 0.5083, 0.4996, 0.0028], ["Ga", 0.6713, 0.8323, 0.9998], ["Ga", 0.5072, 0.0024, 0.0006], ["Ga", 0.6813, 0.3375, 0.997], ["Ga", 0.8392, 0.6661, 0.0008], ["Ga", 0.84, 0.1669, 0.999], ["N", 0.1722, 0.664, 0.0147], ["N", 0.3402, 0.0025, 0.0141], ["N", 0.1772, 0.1661, 0.0126], ["N", 0.3394, 0.5006, 0.0143], ["N", 0.5101, 0.8382, 0.0148], ["N", 0.5121, 0.3337, 0.014], ["N", 0.6735, 0.669, 0.0148], ["N", 0.8379, 0.0008, 0.0133], ["N", 0.6749, 0.1681, 0.0137], ["N", 0.8408, 0.5014, 0.0141], ["N", 0.0057, 0.835, 0.0139], ["N", 0.0069, 0.3308, 0.0137], ["Ga", 0.167, 0.6659, 0.0576], ["Ga", 0.3344, 0.0012, 0.0572], ["Ga", 0.169, 0.1668, 0.0565], ["Ga", 0.3335, 0.4999, 0.0576], ["Ga", 0.5015, 0.8345, 0.0578], ["Ga", 0.5016, 0.3322, 0.057], ["Ga", 0.6678, 0.6675, 0.0579], ["Ga", 0.8338, 0.0005, 0.0571], ["Ga", 0.668, 0.1674, 0.057], ["Ga", 0.8335, 0.4992, 0.0572], ["Ga", 0.0007, 0.8338, 0.0573], ["Ga", 0.0008, 0.3328, 0.0571], ["N", 0.0, 0.5, 0.0717], ["N", 0.1667, 0.8333, 0.0717], ["N", 0.0, 0.0, 0.0717], ["N", 0.1667, 0.3333, 0.0717], ["N", 0.3333, 0.6667, 0.0717], ["N", 0.3333, 0.1667, 0.0717], ["N", 0.5, 0.5, 0.0717], ["N", 0.6667, 0.8333, 0.0717], ["N", 0.5, 0.0, 0.0717], ["N", 0.6667, 0.3333, 0.0717], ["N", 0.8333, 0.6667, 0.0717], ["N", 0.8333, 0.1667, 0.0717], ["Ga", 0.0, 0.5, 0.115], ["Ga", 0.1667, 0.8333, 0.115], ["Ga", 0.0, 0.0, 0.115], ["Ga", 0.1667, 0.3333, 0.115], ["Ga", 0.3333, 0.6667, 0.115], ["Ga", 0.3333, 0.1667, 0.115], ["Ga", 0.5, 0.5, 0.115], ["Ga", 0.6667, 0.8333, 0.115], ["Ga", 0.5, 0.0, 0.115], ["Ga", 0.6667, 0.3333, 0.115], ["Ga", 0.8333, 0.6667, 0.115], ["Ga", 0.8333, 0.1667, 0.115], ["N", 0.1667, 0.6667, 0.1292], ["N", 0.3333, 1.0, 0.1292], ["N", 0.1667, 0.1667, 0.1292], ["N", 0.3333, 0.5, 0.1292], ["N", 0.5, 0.8333, 0.1292], ["N", 0.5, 0.3333, 0.1292], ["N", 0.6667, 0.6667, 0.1292], ["N", 0.8333, 1.0, 0.1292], ["N", 0.6667, 0.1667, 0.1292], ["N", 0.8333, 0.5, 0.1292], ["N", 0.0, 0.8333, 0.1292], ["N", 1.0, 0.3333, 0.1292], ["Ga", 0.1667, 0.6667, 0.1725], ["Ga", 0.3333, 1.0, 0.1725], ["Ga", 0.1667, 0.1667, 0.1725], ["Ga", 0.3333, 0.5, 0.1725], ["Ga", 0.5, 0.8333, 0.1725], ["Ga", 0.5, 0.3333, 0.1725], ["Ga", 0.6667, 0.6667, 0.1725], ["Ga", 0.8333, 1.0, 0.1725], ["Ga", 0.6667, 0.1667, 0.1725], ["Ga", 0.8333, 0.5, 0.1725], ["Ga", 0.0, 0.8333, 0.1725], ["Ga", 1.0, 0.3333, 0.1725], ["N", 0.0, 0.5, 0.1867], ["N", 0.1667, 0.8333, 0.1867], ["N", 0.0, 0.0, 0.1867], ["N", 0.1667, 0.3333, 0.1867], ["N", 0.3333, 0.6667, 0.1867], ["N", 0.3333, 0.1667, 0.1867], ["N", 0.5, 0.5, 0.1867], ["N", 0.6667, 0.8333, 0.1867], ["N", 0.5, 0.0, 0.1867], ["N", 0.6667, 0.3333, 0.1867], ["N", 0.8333, 0.6667, 0.1867], ["N", 0.8333, 0.1667, 0.1867], ["Ga", 0.0, 0.5, 0.2301], ["Ga", 0.1667, 0.8333, 0.2301], ["Ga", 0.0, 0.0, 0.2301], ["Ga", 0.1667, 0.3333, 0.2301], ["Ga", 0.3333, 0.6667, 0.2301], ["Ga", 0.3333, 0.1667, 0.2301], ["Ga", 0.5, 0.5, 0.2301], ["Ga", 0.6667, 0.8333, 0.2301], ["Ga", 0.5, 0.0, 0.2301], ["Ga", 0.6667, 0.3333, 0.2301], ["Ga", 0.8333, 0.6667, 0.2301], ["Ga", 0.8333, 0.1667, 0.2301], ["N", 0.1667, 0.6667, 0.2442], ["N", 0.3333, 1.0, 0.2442], ["N", 0.1667, 0.1667, 0.2442], ["N", 0.3333, 0.5, 0.2442], ["N", 0.5, 0.8333, 0.2442], ["N", 0.5, 0.3333, 0.2442], ["N", 0.6667, 0.6667, 0.2442], ["N", 0.8333, 1.0, 0.2442], ["N", 0.6667, 0.1667, 0.2442], ["N", 0.8333, 0.5, 0.2442], ["N", 0.0, 0.8333, 0.2442], ["N", 1.0, 0.3333, 0.2442], ["H", 0.3333, 1.0, 0.2668], ["H", 0.1667, 0.1667, 0.2668], ["H", 0.3333, 0.5, 0.2668], ["H", 0.5, 0.8333, 0.2668], ["H", 0.6667, 0.6667, 0.2668], ["H", 0.6667, 0.1667, 0.2668], ["H", 0.8333, 0.5, 0.2668], ["H", 0.0, 0.8333, 0.2668], ["H", 1.0, 0.3333, 0.2668], ["N", 0.1048, 0.258, 0.6647], ["O", 0.2923, 0.9582, 0.7086], ["O", 0.5037, 0.3333, 0.841], ["O", 0.3442, 0.5344, 0.7588], ["O", 0.8506, 0.1739, 0.9553], ["O", 0.8514, 0.6391, 0.7769], ["Si", 0.2144, 0.2266, 0.6843], ["O", 0.2484, 0.0073, 0.8493], ["N", 0.93, 0.3535, 0.907], ["O", 0.9816, 0.9889, 0.9581], ["Si", 0.9432, 0.2391, 0.8838], ["N", 0.8897, 0.919, 0.7982], ["Zr", 0.3916, 0.6195, 0.8001], ["O", 0.4997, 0.691, 0.7083], ["O", 0.1664, 0.9963, 0.9114], ["Zr", 0.6442, 0.8426, 0.7328], ["Si", 0.4902, 0.6585, 0.6734], ["O", 0.9199, 0.9765, 0.6613], ["Si", 0.866, 0.3286, 0.9436], ["Zr", 0.8923, 0.5469, 0.8149], ["Zr", 0.0273, 0.8433, 0.9388], ["O", 0.4447, 0.2061, 0.7303], ["O", 0.063, 0.3382, 0.8584], ["O", 0.0445, 0.5569, 0.7847], ["O", 0.2577, 0.6388, 0.911], ["O", 0.3523, 0.6583, 0.6606], ["O", 0.6909, 0.4897, 0.711], ["N", 0.9448, 0.5612, 0.7178], ["O", 0.6411, 0.0744, 0.792], ["Zr", 0.3155, 0.8669, 0.8432], ["O", 0.3346, 0.3011, 0.8917], ["N", 0.1792, 0.826, 0.9596], ["N", 0.3205, 0.1617, 0.6665], ["O", 0.235, 0.6643, 0.8556], ["O", 0.7399, 0.3533, 0.8212], ["O", 0.8405, 0.0474, 0.7441], ["Zr", 0.3606, 0.3538, 0.9378], ["Si", 0.1054, 0.2934, 0.8265], ["Zr", 0.3752, 0.3139, 0.803], ["O", 0.9175, 0.3127, 0.7056], ["N", 0.407, 0.2077, 0.9546], ["O", 0.2009, 0.673, 0.7356], ["Si", 0.6411, 0.0953, 0.6812], ["O", 0.382, 0.7157, 0.9622], ["Zr", 0.1665, 0.7698, 0.7735], ["O", 0.4599, 0.5984, 0.8503], ["O", 0.6936, 0.5528, 0.8927], ["O", 0.8083, 0.8236, 0.7077], ["Zr", 0.0741, 0.5611, 0.8901], ["Zr", 0.1272, 0.7225, 0.701], ["O", 0.6991, 0.0036, 0.6981], ["Si", 0.5733, 0.246, 0.8238], ["Zr", 0.7227, 0.7152, 0.7953], ["Zr", 0.4311, 0.7185, 0.8832], ["O", 0.4794, 0.5738, 0.9087], ["N", 0.4873, 0.0241, 0.6623], ["Si", 0.5428, 0.1814, 0.9436], ["N", 0.5971, 0.818, 0.7829], ["Si", 0.5178, 0.916, 0.7819], ["O", 0.6172, 0.896, 0.9042], ["N", 0.3526, 0.8171, 0.7953], ["Zr", 0.6765, 0.6567, 0.934], ["Zr", 0.8273, 0.0571, 0.7875], ["O", 0.9521, 0.5739, 0.8568], ["Zr", 0.337, 0.8299, 0.938], ["Zr", 0.8268, 0.4152, 0.6867], ["Zr", 0.5945, 0.0452, 0.8793], ["Zr", 0.5072, 0.4712, 0.8725], ["Zr", 0.9312, 0.1438, 0.6975], ["N", 0.175, 0.1855, 0.8282], ["O", 0.0197, 0.7015, 0.9048], ["O", 0.5258, 0.5063, 0.9615], ["O", 0.2028, 0.3302, 0.9589], ["O", 0.6525, 0.3672, 0.659], ["O", 0.4894, 0.5094, 0.6629], ["O", 0.5027, 0.0221, 0.9579], ["N", 0.6444, 0.7862, 0.6586], ["O", 0.5215, 0.9609, 0.7464], ["O", 0.5138, 0.5281, 0.7991], ["Si", 0.2701, 0.3859, 0.741], ["O", 0.8383, 0.6717, 0.9591], ["O", 0.2682, 0.2614, 0.7628], ["O", 0.7847, 0.1834, 0.6598], ["O", 0.974, 0.2383, 0.8039], ["O", 0.2355, 0.4335, 0.8122], ["O", 0.1043, 0.1022, 0.7086], ["O", 0.0008, 0.5441, 0.6619], ["O", 0.5241, 0.1044, 0.8424], ["O", 0.5599, 0.1622, 0.9082], ["O", 0.688, 0.8255, 0.9579], ["O", 0.199, 0.8631, 0.6602], ["Zr", 0.9993, 0.4416, 0.7456], ["O", 0.7989, 0.3235, 0.7579], ["Zr", 0.8392, 0.6716, 0.7324], ["Zr", 0.8266, 0.9799, 0.9293], ["N", 0.7049, 0.3109, 0.955], ["O", 0.5045, 0.8642, 0.8483], ["O", 0.1982, 0.9795, 0.7764], ["O", 0.9887, 0.4656, 0.9599], ["O", 0.3764, 0.8893, 0.8906], ["Zr", 0.1675, 0.0987, 0.8783], ["Si", 0.3329, 0.0093, 0.6743], ["Si", 0.8012, 0.8176, 0.6717], ["O", 0.797, 0.138, 0.8674], ["O", 0.9955, 0.1343, 0.8977], ["O", 0.6822, 0.6909, 0.7509], ["O", 0.9877, 0.9124, 0.8578], ["N", 0.3305, 0.3551, 0.7081], ["N", 0.4951, 0.2259, 0.7897], ["Zr", 0.0786, 0.9638, 0.8169], ["O", 0.782, 0.6448, 0.8326], ["N", 0.8438, 0.823, 0.91], ["Zr", 0.236, 0.0753, 0.7376], ["O", 0.645, 0.2127, 0.7043], ["Zr", 0.8821, 0.7142, 0.8749], ["Zr", 0.5998, 0.1854, 0.7544], ["Zr", 0.5113, 0.3517, 0.6938], ["O", 0.846, 0.7038, 0.6613], ["O", 0.1065, 0.3395, 0.7373], ["O", 0.0587, 0.82, 0.7316], ["O", 0.0947, 0.7789, 0.8152]]}, "structure_after_r2scan": {"lattice_angstrom": [[9.567, 5.524, 0.0], [-9.567, 5.524, 0.0], [0.0, 0.0, 45.157]], "sites_fractional": [["Ga", 0.9996, 0.505, 0.6221], ["Ga", 0.163, 0.8335, 0.6193], ["Ga", 0.9885, 0.9994, 0.6221], ["Ga", 0.1526, 0.3233, 0.626], ["Ga", 0.3297, 0.663, 0.621], ["Ga", 0.3259, 0.1653, 0.622], ["Ga", 0.495, 0.4982, 0.6211], ["Ga", 0.6581, 0.8284, 0.6195], ["Ga", 0.4949, 0.999, 0.6205], ["Ga", 0.6586, 0.3337, 0.6196], ["Ga", 0.8289, 0.6647, 0.6208], ["Ga", 0.8229, 0.1674, 0.6199], ["N", 0.1654, 0.6673, 0.6072], ["N", 0.3293, 0.0017, 0.6066], ["N", 0.1584, 0.162, 0.608], ["N", 0.3225, 0.4908, 0.6082], ["N", 0.4936, 0.8323, 0.6063], ["N", 0.4904, 0.3308, 0.607], ["N", 0.6621, 0.661, 0.6055], ["N", 0.8244, 0.0008, 0.6066], ["N", 0.6582, 0.1673, 0.6058], ["N", 0.831, 0.4999, 0.6072], ["N", 0.9959, 0.8348, 0.6074], ["N", 0.9947, 0.3344, 0.6087], ["Ga", 0.1669, 0.6665, 0.5638], ["Ga", 0.3334, 0.0011, 0.5636], ["Ga", 0.1657, 0.1665, 0.5646], ["Ga", 0.3312, 0.4978, 0.5647], ["Ga", 0.4992, 0.8333, 0.5635], ["Ga", 0.4983, 0.3331, 0.5638], ["Ga", 0.6661, 0.6654, 0.5632], ["Ga", 0.8324, 0.0002, 0.5636], ["Ga", 0.6656, 0.1666, 0.5632], ["Ga", 0.8336, 0.5004, 0.5639], ["Ga", 0.9993, 0.834, 0.564], ["Ga", 0.0006, 0.334, 0.5647], ["N", 0.0, 0.5, 0.5496], ["N", 0.1667, 0.8333, 0.5496], ["N", 0.0, 0.0, 0.5496], ["N", 0.1667, 0.3333, 0.5496], ["N", 0.3333, 0.6667, 0.5496], ["N", 0.3333, 0.1667, 0.5496], ["N", 0.5, 0.5, 0.5496], ["N", 0.6667, 0.8333, 0.5496], ["N", 0.5, 0.0, 0.5496], ["N", 0.6667, 0.3333, 0.5496], ["N", 0.8333, 0.6667, 0.5496], ["N", 0.8333, 0.1667, 0.5496], ["Ga", 0.0, 0.5, 0.5063], ["Ga", 0.1667, 0.8333, 0.5063], ["Ga", 0.0, 0.0, 0.5063], ["Ga", 0.1667, 0.3333, 0.5063], ["Ga", 0.3333, 0.6667, 0.5063], ["Ga", 0.3333, 0.1667, 0.5063], ["Ga", 0.5, 0.5, 0.5063], ["Ga", 0.6667, 0.8333, 0.5063], ["Ga", 0.5, 0.0, 0.5063], ["Ga", 0.6667, 0.3333, 0.5063], ["Ga", 0.8333, 0.6667, 0.5063], ["Ga", 0.8333, 0.1667, 0.5063], ["N", 0.1667, 0.6667, 0.4921], ["N", 0.3333, 1.0, 0.4921], ["N", 0.1667, 0.1667, 0.4921], ["N", 0.3333, 0.5, 0.4921], ["N", 0.5, 0.8333, 0.4921], ["N", 0.5, 0.3333, 0.4921], ["N", 0.6667, 0.6667, 0.4921], ["N", 0.8333, 1.0, 0.4921], ["N", 0.6667, 0.1667, 0.4921], ["N", 0.8333, 0.5, 0.4921], ["N", 0.0, 0.8333, 0.4921], ["N", 1.0, 0.3333, 0.4921], ["Ga", 0.1667, 0.6667, 0.4488], ["Ga", 0.3333, 1.0, 0.4488], ["Ga", 0.1667, 0.1667, 0.4488], ["Ga", 0.3333, 0.5, 0.4488], ["Ga", 0.5, 0.8333, 0.4488], ["Ga", 0.5, 0.3333, 0.4488], ["Ga", 0.6667, 0.6667, 0.4488], ["Ga", 0.8333, 1.0, 0.4488], ["Ga", 0.6667, 0.1667, 0.4488], ["Ga", 0.8333, 0.5, 0.4488], ["Ga", 0.0, 0.8333, 0.4488], ["Ga", 1.0, 0.3333, 0.4488], ["N", 0.0, 0.5, 0.4346], ["N", 0.1667, 0.8333, 0.4346], ["N", 0.0, 0.0, 0.4346], ["N", 0.1667, 0.3333, 0.4346], ["N", 0.3333, 0.6667, 0.4346], ["N", 0.3333, 0.1667, 0.4346], ["N", 0.5, 0.5, 0.4346], ["N", 0.6667, 0.8333, 0.4346], ["N", 0.5, 0.0, 0.4346], ["N", 0.6667, 0.3333, 0.4346], ["N", 0.8333, 0.6667, 0.4346], ["N", 0.8333, 0.1667, 0.4346], ["Ga", 0.0, 0.5, 0.3913], ["Ga", 0.1667, 0.8333, 0.3913], ["Ga", 0.0, 0.0, 0.3913], ["Ga", 0.1667, 0.3333, 0.3913], ["Ga", 0.3333, 0.6667, 0.3913], ["Ga", 0.3333, 0.1667, 0.3913], ["Ga", 0.5, 0.5, 0.3913], ["Ga", 0.6667, 0.8333, 0.3913], ["Ga", 0.5, 0.0, 0.3913], ["Ga", 0.6667, 0.3333, 0.3913], ["Ga", 0.8333, 0.6667, 0.3913], ["Ga", 0.8333, 0.1667, 0.3913], ["N", 0.1667, 0.6667, 0.3771], ["N", 0.3333, 1.0, 0.3771], ["N", 0.1667, 0.1667, 0.3771], ["N", 0.3333, 0.5, 0.3771], ["N", 0.5, 0.8333, 0.3771], ["N", 0.5, 0.3333, 0.3771], ["N", 0.6667, 0.6667, 0.3771], ["N", 0.8333, 1.0, 0.3771], ["N", 0.6667, 0.1667, 0.3771], ["N", 0.8333, 0.5, 0.3771], ["N", 0.0, 0.8333, 0.3771], ["N", 1.0, 0.3333, 0.3771], ["H", 0.3333, 1.0, 0.3545], ["H", 0.1667, 0.1667, 0.3545], ["H", 0.3333, 0.5, 0.3545], ["H", 0.5, 0.8333, 0.3545], ["H", 0.6667, 0.6667, 0.3545], ["H", 0.6667, 0.1667, 0.3545], ["H", 0.8333, 0.5, 0.3545], ["H", 0.0, 0.8333, 0.3545], ["H", 1.0, 0.3333, 0.3545], ["Ga", 0.0056, 0.5009, 1.0], ["Ga", 0.1728, 0.832, 0.0013], ["Ga", 0.006, 0.0037, 0.0006], ["Ga", 0.1737, 0.3344, 1.0], ["Ga", 0.341, 0.6697, 0.0016], ["Ga", 0.347, 0.1703, 0.9968], ["Ga", 0.507, 0.5017, 0.0024], ["Ga", 0.6719, 0.8368, 0.0002], ["Ga", 0.5053, 0.0027, 0.0014], ["Ga", 0.6785, 0.3368, 0.9972], ["Ga", 0.8334, 0.6661, 0.0001], ["Ga", 0.8394, 0.1687, 0.0], ["N", 0.1706, 0.6639, 0.015], ["N", 0.3383, 0.0028, 0.0145], ["N", 0.1766, 0.1672, 0.0131], ["N", 0.3389, 0.5015, 0.0147], ["N", 0.509, 0.8393, 0.0152], ["N", 0.5113, 0.3358, 0.014], ["N", 0.6711, 0.6714, 0.0149], ["N", 0.8391, 0.0033, 0.014], ["N", 0.6736, 0.1688, 0.0142], ["N", 0.8384, 0.5026, 0.0138], ["N", 0.0027, 0.8339, 0.0138], ["N", 0.0064, 0.333, 0.0141], ["Ga", 0.1666, 0.6658, 0.0578], ["Ga", 0.334, 0.0013, 0.0573], ["Ga", 0.169, 0.1669, 0.0567], ["Ga", 0.3336, 0.5, 0.0577], ["Ga", 0.5015, 0.8346, 0.0579], ["Ga", 0.5016, 0.3327, 0.057], ["Ga", 0.6674, 0.6675, 0.0578], ["Ga", 0.8338, 0.0007, 0.0574], ["Ga", 0.6676, 0.1674, 0.0572], ["Ga", 0.8332, 0.4997, 0.057], ["Ga", 0.0001, 0.8332, 0.0572], ["Ga", 0.001, 0.3333, 0.0573], ["N", 0.0, 0.5, 0.0717], ["N", 0.1667, 0.8333, 0.0717], ["N", 0.0, 0.0, 0.0717], ["N", 0.1667, 0.3333, 0.0717], ["N", 0.3333, 0.6667, 0.0717], ["N", 0.3333, 0.1667, 0.0717], ["N", 0.5, 0.5, 0.0717], ["N", 0.6667, 0.8333, 0.0717], ["N", 0.5, 0.0, 0.0717], ["N", 0.6667, 0.3333, 0.0717], ["N", 0.8333, 0.6667, 0.0717], ["N", 0.8333, 0.1667, 0.0717], ["Ga", 0.0, 0.5, 0.115], ["Ga", 0.1667, 0.8333, 0.115], ["Ga", 0.0, 0.0, 0.115], ["Ga", 0.1667, 0.3333, 0.115], ["Ga", 0.3333, 0.6667, 0.115], ["Ga", 0.3333, 0.1667, 0.115], ["Ga", 0.5, 0.5, 0.115], ["Ga", 0.6667, 0.8333, 0.115], ["Ga", 0.5, 0.0, 0.115], ["Ga", 0.6667, 0.3333, 0.115], ["Ga", 0.8333, 0.6667, 0.115], ["Ga", 0.8333, 0.1667, 0.115], ["N", 0.1667, 0.6667, 0.1292], ["N", 0.3333, 1.0, 0.1292], ["N", 0.1667, 0.1667, 0.1292], ["N", 0.3333, 0.5, 0.1292], ["N", 0.5, 0.8333, 0.1292], ["N", 0.5, 0.3333, 0.1292], ["N", 0.6667, 0.6667, 0.1292], ["N", 0.8333, 1.0, 0.1292], ["N", 0.6667, 0.1667, 0.1292], ["N", 0.8333, 0.5, 0.1292], ["N", 0.0, 0.8333, 0.1292], ["N", 1.0, 0.3333, 0.1292], ["Ga", 0.1667, 0.6667, 0.1725], ["Ga", 0.3333, 1.0, 0.1725], ["Ga", 0.1667, 0.1667, 0.1725], ["Ga", 0.3333, 0.5, 0.1725], ["Ga", 0.5, 0.8333, 0.1725], ["Ga", 0.5, 0.3333, 0.1725], ["Ga", 0.6667, 0.6667, 0.1725], ["Ga", 0.8333, 1.0, 0.1725], ["Ga", 0.6667, 0.1667, 0.1725], ["Ga", 0.8333, 0.5, 0.1725], ["Ga", 0.0, 0.8333, 0.1725], ["Ga", 1.0, 0.3333, 0.1725], ["N", 0.0, 0.5, 0.1867], ["N", 0.1667, 0.8333, 0.1867], ["N", 0.0, 0.0, 0.1867], ["N", 0.1667, 0.3333, 0.1867], ["N", 0.3333, 0.6667, 0.1867], ["N", 0.3333, 0.1667, 0.1867], ["N", 0.5, 0.5, 0.1867], ["N", 0.6667, 0.8333, 0.1867], ["N", 0.5, 0.0, 0.1867], ["N", 0.6667, 0.3333, 0.1867], ["N", 0.8333, 0.6667, 0.1867], ["N", 0.8333, 0.1667, 0.1867], ["Ga", 0.0, 0.5, 0.2301], ["Ga", 0.1667, 0.8333, 0.2301], ["Ga", 0.0, 0.0, 0.2301], ["Ga", 0.1667, 0.3333, 0.2301], ["Ga", 0.3333, 0.6667, 0.2301], ["Ga", 0.3333, 0.1667, 0.2301], ["Ga", 0.5, 0.5, 0.2301], ["Ga", 0.6667, 0.8333, 0.2301], ["Ga", 0.5, 0.0, 0.2301], ["Ga", 0.6667, 0.3333, 0.2301], ["Ga", 0.8333, 0.6667, 0.2301], ["Ga", 0.8333, 0.1667, 0.2301], ["N", 0.1667, 0.6667, 0.2442], ["N", 0.3333, 1.0, 0.2442], ["N", 0.1667, 0.1667, 0.2442], ["N", 0.3333, 0.5, 0.2442], ["N", 0.5, 0.8333, 0.2442], ["N", 0.5, 0.3333, 0.2442], ["N", 0.6667, 0.6667, 0.2442], ["N", 0.8333, 1.0, 0.2442], ["N", 0.6667, 0.1667, 0.2442], ["N", 0.8333, 0.5, 0.2442], ["N", 0.0, 0.8333, 0.2442], ["N", 1.0, 0.3333, 0.2442], ["H", 0.3333, 1.0, 0.2668], ["H", 0.1667, 0.1667, 0.2668], ["H", 0.3333, 0.5, 0.2668], ["H", 0.5, 0.8333, 0.2668], ["H", 0.6667, 0.6667, 0.2668], ["H", 0.6667, 0.1667, 0.2668], ["H", 0.8333, 0.5, 0.2668], ["H", 0.0, 0.8333, 0.2668], ["H", 1.0, 0.3333, 0.2668], ["N", 0.1056, 0.2522, 0.6657], ["O", 0.2921, 0.9474, 0.7087], ["O", 0.4995, 0.3193, 0.8416], ["O", 0.3269, 0.5113, 0.7594], ["O", 0.8545, 0.1776, 0.9572], ["O", 0.8522, 0.6358, 0.7778], ["Si", 0.2146, 0.216, 0.6845], ["O", 0.2516, 0.0007, 0.8482], ["N", 0.9288, 0.3489, 0.9081], ["O", 0.9894, 0.9921, 0.9591], ["Si", 0.9487, 0.229, 0.8883], ["N", 0.8814, 0.908, 0.8005], ["Zr", 0.3818, 0.6011, 0.8001], ["O", 0.4965, 0.6782, 0.7089], ["O", 0.1607, 0.9806, 0.9119], ["Zr", 0.6406, 0.8315, 0.7326], ["Si", 0.4892, 0.6517, 0.6737], ["O", 0.9214, 0.9688, 0.6617], ["Si", 0.8614, 0.3261, 0.9443], ["Zr", 0.8892, 0.5423, 0.816], ["Zr", 0.0182, 0.8342, 0.9401], ["O", 0.4413, 0.1937, 0.7317], ["O", 0.0312, 0.3047, 0.8573], ["O", 0.0372, 0.5451, 0.7851], ["O", 0.2388, 0.627, 0.9132], ["O", 0.3527, 0.6556, 0.6612], ["O", 0.6877, 0.479, 0.7128], ["N", 0.9423, 0.5506, 0.7195], ["O", 0.6328, 0.0578, 0.7931], ["Zr", 0.3018, 0.8481, 0.8432], ["O", 0.3407, 0.2887, 0.8924], ["N", 0.1736, 0.8195, 0.9602], ["N", 0.3197, 0.152, 0.6669], ["O", 0.2139, 0.6474, 0.8573], ["O", 0.7416, 0.3477, 0.823], ["O", 0.8406, 0.0335, 0.7441], ["Zr", 0.3564, 0.3525, 0.9378], ["Si", 0.0953, 0.2772, 0.8263], ["Zr", 0.3728, 0.2977, 0.8032], ["O", 0.9121, 0.3046, 0.7066], ["N", 0.4051, 0.2074, 0.9553], ["O", 0.2, 0.6627, 0.7357], ["Si", 0.6416, 0.0903, 0.6816], ["O", 0.3777, 0.7115, 0.9629], ["Zr", 0.1601, 0.7549, 0.7735], ["O", 0.447, 0.5808, 0.8498], ["O", 0.6833, 0.5611, 0.8945], ["O", 0.8078, 0.8149, 0.7081], ["Zr", 0.0569, 0.5565, 0.8923], ["Zr", 0.1265, 0.7108, 0.7011], ["O", 0.7005, 0.0005, 0.699], ["Si", 0.576, 0.2359, 0.8255], ["Zr", 0.7154, 0.7036, 0.7955], ["Zr", 0.4024, 0.6891, 0.8829], ["O", 0.4544, 0.5503, 0.9084], ["N", 0.4876, 0.0165, 0.6628], ["Si", 0.536, 0.174, 0.9442], ["N", 0.5918, 0.8039, 0.7831], ["Si", 0.5108, 0.8996, 0.7823], ["O", 0.5634, 0.8409, 0.907], ["N", 0.3459, 0.7997, 0.7957], ["Zr", 0.6546, 0.6749, 0.933], ["Zr", 0.8197, 0.043, 0.7869], ["O", 0.9394, 0.5709, 0.8583], ["Zr", 0.3324, 0.8229, 0.938], ["Zr", 0.826, 0.4094, 0.687], ["Zr", 0.577, 0.0141, 0.8822], ["Zr", 0.5037, 0.461, 0.8721], ["Zr", 0.9338, 0.1393, 0.6991], ["N", 0.1734, 0.1769, 0.8289], ["O", 0.9957, 0.6891, 0.9071], ["O", 0.5199, 0.5128, 0.9612], ["O", 0.2022, 0.3319, 0.9599], ["O", 0.6521, 0.3616, 0.6597], ["O", 0.4871, 0.503, 0.6633], ["O", 0.4932, 0.0159, 0.9594], ["N", 0.6445, 0.7826, 0.6598], ["O", 0.5172, 0.9469, 0.7469], ["O", 0.5051, 0.5111, 0.7989], ["Si", 0.2608, 0.3652, 0.7411], ["O", 0.8185, 0.6778, 0.959], ["O", 0.2611, 0.2436, 0.7635], ["O", 0.7843, 0.1806, 0.6603], ["O", 0.9697, 0.223, 0.8023], ["O", 0.2217, 0.4256, 0.8145], ["O", 0.1042, 0.0908, 0.7087], ["O", 0.0024, 0.5384, 0.663], ["O", 0.5404, 0.1021, 0.8458], ["O", 0.5504, 0.1429, 0.9095], ["O", 0.6919, 0.8475, 0.9586], ["O", 0.1982, 0.854, 0.6604], ["Zr", 0.9944, 0.4257, 0.7463], ["O", 0.7967, 0.3055, 0.7595], ["Zr", 0.8384, 0.6643, 0.733], ["Zr", 0.8462, 0.9966, 0.9297], ["N", 0.6988, 0.3039, 0.9554], ["O", 0.489, 0.8455, 0.8496], ["O", 0.1949, 0.9665, 0.777], ["O", 0.9803, 0.4673, 0.9602], ["O", 0.3575, 0.8766, 0.8904], ["Zr", 0.177, 0.0909, 0.8789], ["Si", 0.3321, 0.9996, 0.6744], ["Si", 0.8017, 0.8111, 0.6721], ["O", 0.7922, 0.0875, 0.8874], ["O", 0.0338, 0.1537, 0.9018], ["O", 0.6797, 0.6807, 0.751], ["O", 0.99, 0.9076, 0.8584], ["N", 0.3292, 0.3416, 0.7089], ["N", 0.4955, 0.2114, 0.7914], ["Zr", 0.0753, 0.9546, 0.8171], ["O", 0.7679, 0.6332, 0.8337], ["N", 0.8387, 0.831, 0.9102], ["Zr", 0.2318, 0.0595, 0.7378], ["O", 0.6418, 0.2064, 0.7047], ["Zr", 0.8706, 0.7123, 0.8755], ["Zr", 0.5957, 0.1714, 0.7553], ["Zr", 0.5116, 0.3404, 0.6951], ["O", 0.8433, 0.6948, 0.6618], ["O", 0.0957, 0.3138, 0.7362], ["O", 0.0591, 0.8103, 0.7322], ["O", 0.0913, 0.7681, 0.8162]]}, "definitions": "The barrier for holes is the channel's valence edge less the insulator's, and that for electrons is the insulator's conduction edge less the channel's. By our own rule, the glass's valence edge passes over one filled level for every 20 anions, which in oxides usually puts it 0.2 to 0.7 eV under the highest, and with nitrogen can put it further. Its conduction edge passes over up to as many empty levels that are spread over fewer than ten atoms.", "run_times": ["r²SCAN and HSE06 on the channel's crystal (4 atoms): 11 s on 16 vCPUs (Intel Xeon).", "melt, quench and vibrations of the glass with PET-MAD, 6 runs (104 atoms): 2,156 to 2,627 s each on 4 vCPUs (AMD EPYC).", "r²SCAN relaxation of the glass in the DFT code, 6 runs (104 atoms): 199 to 451 s each on 16 vCPUs (AMD EPYC, Intel Xeon).", "levels of the glass in the DFT code, once with HSE06 and twice with dielectric-dependent PBE0, 6 runs (104 atoms): 193 to 361 s each on 16 vCPUs (AMD EPYC, Intel Xeon).", "melt and quench of the insulator on the channel with PET-MAD, 10 runs (289 atoms): 654 to 1,839 s each on 16 vCPUs (AMD EPYC, Intel Xeon).", "r²SCAN relaxation of the stack in the DFT code, 10 runs (379 atoms): 376 to 595 s each on 16 vCPUs (AMD EPYC, Intel Xeon)."]}